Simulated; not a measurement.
{"formula": "MgCu8Sn3", "space_group": "P3m1", "property": "Mössbauer parameters", "of": {"nucleus": "119Sn"}, "method": {"name": "r²SCAN", "program": "dft", "known_error": "In our tests its isomer shifts missed 27 measured ones by 0.12 mm/s on average, and its splittings were typically a quarter off, and too large for tin(II)."}, "notes": ["The parameters are for atoms at rest. Velocities are for the γ ray of 23.87 keV. The splitting has the sign of eQVzz, for the excited level's tabulated quadrupole moment Q of −132 mb (Stone, IAEA, INDC(NDS)-0833, 2021). A site's number counts its element's sites in the structure's order.", "The isomer shift is against CaSnO₃ or SnO₂, from the density at the nucleus by a straight line that is fitted to the measured shifts of 27 sites. How well it ranks similar crystals hasn't been tested.", "Spin–orbit coupling is left out, which can move the gradients at and beside Sn. In our tests it moved some heavy elements' by next to nothing, and Bi's in Bi₂Se₃ by over half.", "The remaining notes are on the crystal's structure and ground state.", "r²SCAN puts grey tin, the reference for Sn, about 0.1 eV per atom too far below white tin, the metal (against the real difference in Mehl et al., arXiv:2010.07168). So a metal's formation energy can be about 0.1 eV too high for each Sn atom, as our fit to measured intermetallics also finds, with a wide scatter. That changes its energy above the hull only where elemental Sn is a competing phase."], "caution": "Some of these results are doubtful; see the notes after them.", "structure": {"cell": {"a": 5.026, "c": 8.137}, "sites": [["Mg", "1a", 0, 0, 0], ["Cu", "1b", "1/3", "2/3", 0.0535], ["Cu", "1b", "1/3", "2/3", 0.5513], ["Cu", "3d", 0.1648, 0.8352, 0.3031], ["Cu", "3d", 0.5002, 0.4998, 0.8038], ["Sn", "1a", 0, 0, 0.6277], ["Sn", "1c", "2/3", "1/3", 0.0973], ["Sn", "1c", "2/3", "1/3", 0.4925]], "relaxed_in": "r²SCAN", "starting_structure": "a calculated one from the Alexandria database"}, "values": {"sites": {"Sn1": {"isomer_shift_mm_per_s": 2.11, "quadrupole_splitting_mm_per_s": null}, "Sn2": {"isomer_shift_mm_per_s": 1.9, "quadrupole_splitting_mm_per_s": null}, "Sn3": {"isomer_shift_mm_per_s": 2.34, "quadrupole_splitting_mm_per_s": null}}, "mean_isomer_shift_mm_per_s": 2.12}, "ground_state": {"method": "r²SCAN", "program": "dft", "energy_above_hull_meV_per_atom": 80, "magnetic_order": "none"}, "notes_on_the_results": {"notes": ["At Sn1 the calculation gives a quadrupole splitting of +0.03 mm/s, from Vzz = −0.35 along c (towards a neighbouring Mg) and η = 0 (a coarser mesh of k-points changes it by 0.05 mm/s), with Vzz in 10²¹ V/m². The mesh changes the quadrupole splitting by more than its size, so it isn't given as a value.", "At Sn2 the quadrupole splitting comes out as 0.17 mm/s in size. That isn't given as a value, since a coarser mesh of k-points changes it by 0.05 mm/s.", "At Sn3 the quadrupole splitting comes out as 0.12 mm/s in size. That isn't given as a value, since a coarser mesh of k-points changes it by 0.06 mm/s.", "By Löwdin's projections, Sn1's valence shell holds 1.60 s and 3.09 p electrons, of which the p orbital along the axis of Vzz holds 1.09 electrons, and the two across it 1.00 each on average. These counts move charge from anions to cations, so they compare only between sites with like neighbours, and to about 0.03 electron. In our tests an imbalance of under 0.2 electron followed the gradient poorly. In a few test crystals an s electron was worth about +3.6 mm/s of shift, and a p electron −0.4."]}, "run_times": {"this_property": ["r²SCAN single point with electric field gradients (12 atoms, 1,352 k-points): 37 s on 16 vCPUs (AMD EPYC).", "r²SCAN single point with electric field gradients (12 atoms, 600 k-points): 68 s on 4 vCPUs (Intel Xeon).", "r²SCAN single point (12 atoms, 600 k-points): 89 s on 4 vCPUs (Intel Xeon).", "Together these used 20 vCPU-minutes."]}}